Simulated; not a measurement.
{"formula": "Sc2OBr2", "space_group": "C2/m", "property": "refractive index and optical absorption", "method": {"name": "r²SCAN+rVV10 by independent particles, moved to HSE06's gap, without excitons, local fields, phonons or spin–orbit coupling", "program": "dft", "known_error": "We have no test on magnets, and in our tests on 54 other crystals with direct gaps over 1.2 eV, it missed the refractive index measured below the gap by 3% on average."}, "notes": ["In a magnet one shift for all transitions is crude, and those within an ion's own shell, which colour many such crystals, are missing. Local fields would lower the index and the absorption most for light polarised perpendicular to its layers. In our tests on four layered semiconductors, that index less the one within the layers was 0.2 to 0.6 too high, so a large birefringence may be half the real one, and a small one many times too small or of the wrong sign.", "The onsets share the error of HSE06's gap. We have no test on such magnets, and in our tests on 44 magnetic insulators of 3d metals HSE06 missed the measured gap by 0.7 eV on average.", "Coordinates of k are in the reciprocal axes of the conventional cell.", "The remaining notes are on the crystal's structure and ground state.", "r²SCAN+rVV10 can choose the wrong magnetic order, or give one to a crystal that really has none."], "caution": "Some of these results are doubtful; see the notes after them.", "values": {"refractive_index_at_long_wavelengths": 2.75, "electronic_permittivity": 7.54, "refractive_index_at_589_nm": 2.56, "refractive_index_at_589_nm_by_polarisation": {"along c": 2.08, "perpendicular to the bc plane": 2.33, "along b": 3.28}, "birefringence_at_long_wavelengths": 0.376, "birefringence_at_589_nm": 1.196, "abbe_number": null, "onset_of_direct_absorption_at_1_per_μm_eV": 0.77, "onset_above_band_gap_eV": 0.12, "onset_of_direct_absorption_at_10_per_μm_eV": 1.22, "direct_absorption_at_589_nm_per_μm": 20, "efficiency_of_an_ideal_solar_cell_0.5_μm_thick_by_direct_absorption_percent": 19.2}, "structure": {"cell": {"a": 18.971, "b": 3.622, "c": 6.331, "beta": 96.26}, "sites": [["Sc", "4i", 0.1806, 0, 0.3821], ["Sc", "4i", 0.3176, 0, 0.0867], ["O", "4i", 0.2092, 0, 0.078], ["Br", "4i", 0.0913, 0, 0.6935], ["Br", "4i", 0.4178, 0, 0.7983]], "relaxed_in": "r²SCAN+rVV10", "starting_structure": "a calculated one from the Alexandria database"}, "ground_state": {"method": "r²SCAN+rVV10", "program": "dft", "energy_above_hull_meV_per_atom": 14, "magnetic_order": "ferrimagnetic", "kind_of_order_is_decided_in_this_method": false}, "notes_on_the_results": {"notes": ["Every transition is moved up by 0.31 eV, which makes the least direct gap 0.75 eV, as in HSE06. The band gap in HSE06 is 0.64 eV, and without phonons nothing is absorbed between the two.", "The transition across r²SCAN+rVV10's least direct gap, at a point near k = (0.67, 0, −0.28), is weak: its Kane energy 2|p|²/m is 0.08 eV, as a mean over polarisations. No transition at that point up to 3.0 eV higher has a mean Kane energy of 1 eV.", "Some polarisation reaches 1 per μm at 0.75 eV, and at 0.89 eV all of them do, a spread of 0.14 eV. The first polarisation lies at 34° from c and the last along a, 63° apart.", "Up to 8 eV, the mean ε₂, smoothed by 0.1 eV, has peaks of 3.9 at 1.4 eV, 5.4 at 2.3 eV, 3.8 at 5.3 eV and 5.9 at 7.8 eV.", "Light of 589 nm lies above the direct gap, so the index there is the real part of a complex one, which we haven't tested and which can change fast with the wavelength. The mean index doesn't rise from 656 nm to 486, where it is 2.89 and 2.03, so it has no Abbe number.", "Sunlight (AM1.5G) offers 61.1 mA/cm² above the band gap of 0.64 eV, of which a film 500 nm thick on a mirror, with no reflection at its front, absorbs 56.4 by direct transitions. With only the radiative loss of a perfect absorber with that gap, a film's efficiency would be 19.2%.", "Where absorption is strong near so narrow a direct gap, a small error in that gap changes the index greatly, even at long wavelengths. So the index, the permittivity and any birefringence may be far off.", "The remaining notes are on the crystal's structure and ground state.", "The magnetic order is undecided, since a rougher run with opposed spins, which are slight within the atomic spheres, ended near or below parallel spins and wasn't followed up.", "In r²SCAN+rVV10, a gap as narrow as this crystal's is often half the real one, or less."]}, "run_times": {"this_property": ["HSE06 single point with band energies (10 atoms, 36 k-points, bands at 11 k-points, spin-polarised): 86 s on 16 vCPUs (AMD EPYC).", "r²SCAN+rVV10 single point with independent-particle optics (10 atoms, 200 k-points, 104 bands, k·p interpolation between the k-points, spin-polarised): 76 s on 16 vCPUs (AMD EPYC).", "r²SCAN+rVV10 single point with independent-particle optics (10 atoms, 200 k-points, 1 k-point for the optics, 33 empty bands, spin-polarised): 69 s on 16 vCPUs (Intel Xeon).", "Together these used 62 vCPU-minutes."]}}